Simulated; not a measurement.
{"formula": "Sr2AlRuO6", "space_group": "Fm-3m", "property": "electronic permittivity and Born charges", "method": {"name": "HSE06 perturbation theory, with the ions held, on the structure from r²SCAN, in its magnetic order and averaged over that order's domains", "program": "dft", "known_error": "In our tests of HSE06 on 15 magnetic insulators, beside four in which it gave no value or didn't finish, the electronic permittivity was typically 6% from the measured one, and no crystal's mean error was much over 10%, except in two compounds of Eu, whose values were 20 and 51% too high, but no tested crystal had a moment on a 4d or 5d metal."}, "notes": ["The indices and the reflectance, at normal incidence, hold well below the gap and above the vibrations, and the polarisability is by Clausius and Mossotti's relation.", "Tensors have x along a and y in the plane of a and b, and a Born tensor is that of the atom at its site's listed position, with a row for each direction of the field.", "The structure's stability wasn't tested in HSE06.", "The remaining notes are on the crystal's structure and ground state.", "r²SCAN can choose the wrong magnetic order, or give one to a crystal that really has none."], "caution": "Some of these results are doubtful; see the notes after them.", "values": {"electronic_permittivity": 5.17, "refractive_index": 2.27, "principal_refractive_indices": [2.274, 2.274, 2.274], "birefringence": 0.0, "reflectance_below_the_gap": 0.151, "electronic_polarisability_Å3_per_formula_unit": 15.8, "electronic_permittivity_tensor": [[5.17, 0, 0], [0, 5.17, 0], [0, 0, 5.17]], "born_charges_e": [{"site": "Sr", "mean": 2.55}, {"site": "Al", "mean": 4.85}, {"site": "Ru", "mean": 5.75}, {"site": "O", "mean": -2.62, "tensor": [[-4.18, 0, 0], [0, -1.83, 0], [0, 0, -1.83]]}]}, "structure": {"cell": {"a": 7.695}, "sites": [["Sr", "8c", 0.25, 0.25, 0.25], ["Al", "4a", 0, 0, 0], ["Ru", "4b", 0.5, 0.5, 0.5], ["O", "24e", 0.2471, 0, 0]], "relaxed_in": "r²SCAN", "starting_structure": "a calculated one from the Alexandria database"}, "ground_state": {"method": "r²SCAN", "program": "dft", "energy_above_hull_meV_per_atom": 0, "magnetic_order": "antiferromagnetic"}, "notes_on_the_results": {"notes": ["Where the gap without exact exchange is narrow or closed, as it is here, HSE06's electronic permittivity can be far off.", "The remaining notes are on the crystal's structure and ground state.", "Without a U, the gap in r²SCAN of a compound with moments on an open d shell can be several times too narrow.", "The ground state leaves out spin–orbit coupling, which is strong on Ru, and can change or remove the moments, and with them the order and any gap."]}, "run_times": {"this_property": ["HSE06 single point (20 atoms, 36 k-points, spin-polarised): 34 s on 16 vCPUs (Intel Xeon).", "HSE06 DFPT permittivity and Born charges with their ground state (20 atoms, 36 k-points, further k-points of its own for the field's response, spin-polarised): 5.0 min on 32 vCPUs (Intel Xeon).", "Together these used 2.8 vCPU-hours."]}}